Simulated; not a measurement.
{"material": "amorphous SiO₂/largely crystalline HfO₂ with an oxide layer of 75% Ge and 25% Pr", "family": "dipole layers between amorphous silica and largely crystalline hafnia", "design": {"dopant": "Ge", "codopant": "Pr", "share": 25}, "added_cations_1e14_per_cm2": {"Ge": 5.44, "Pr": 1.81}, "method": "Learned potentials made this structure. NEP89 quenched the two films, and PET-MAD relaxed them, and then, with every mass set to 25 u, melted the middle of the stack at 5000 K, held it at 3200 K for 4.5 ps, cooled it to 1400 K in 9 ps and then to 100 K, and relaxed it. r²SCAN in our DFT code at 500 eV (PAW, Γ point, dipole correction) then relaxed it for up to 12 steps, towards 0.12 eV/Å. Atoms tagged 0 stayed where the potentials put them, and those tagged 2 moved as one body. The undoped stacks' and crystalline oxides' values were calculated beforehand in our DFT code, with the same PAW files. A threshold shift is the vacuum step of a blank, which is the same stack with a layer of HfO₂, less this stack's. The learned potential is poor for open 4f shells, so it melted La in place of Pr, and only the DFT relaxation tells the two apart. There Pr is trivalent, with its 4f electrons held in the core, so their levels are left out of the gap.", "check_against_measurements": "This method missed its check: for six elements, differences between mean shifts were 0.32 V off, where 0.25 was allowed and predicting no change gives 0.44. That supports a large change's direction, and not its size. The other quantities are unchecked. No measured shift was compared for Ge. No measured shift was compared for Pr.", "limits": "There is no silicon channel, gate metal or fixed charge, and the layer was put at the interface by hand. The potentials have no explicit long-range electrostatics. PET-MAD's energies favour large dipoles more than r²SCAN's do, so it probably exaggerates differences between layers. The slab's free faces can set its gap. The melt's height is fixed by an assumed volume for each oxide, which the added thickness mostly repeats.", "note": "This is one small glass. Its step scatters from glass to glass by 0.6 to 1.2 V, depending on the layer, so only the mean of many is a prediction. A state's shares are as our DFT code divides it among the atoms, and another division would give other shares.", "caution": "Some of these results are doubtful; see the notes after them.", "zero_of_the_shifts": "The blank only adds HfO₂ to HfO₂, which should shift nothing, yet its vacuum step lies 0.26 ± 0.05 V from that of the stack with no layer, for an unknown cause. So the zero of these shifts is unsure by about that much, and those from the blank were mostly more negative than the measured ones. This layer's mean shift is negative from the blank and positive from the stack with no layer, so the calculation doesn't show which way it moves a threshold.", "threshold_shift_of_all_cells_V": {"mean": -0.194, "standard_error": 0.071, "cells": 126, "mean_from_the_stack_with_no_layer": 0.079}, "r2SCAN": {"vacuum_step_hafnia_less_silica_eV": -0.892, "slab_gap_eV": 3.696, "highest_filled_state_shares": {"O": 0.95, "Si": 0.0, "Hf": 0.05, "Ge": 0.0, "Pr": 0.0}, "lowest_empty_state_shares": {"O": 0.54, "Si": 0.0, "Hf": 0.23, "Ge": 0.21, "Pr": 0.02}, "threshold_shift_V": -0.398, "largest_force_left_eV_per_angstrom": 0.361, "dopants": {"Ge": {"effective_coordination_number": 4.1, "oxygen_bond_angstrom": 1.769, "share_of_its_oxygens_on_Si": 0.23, "share_of_its_oxygens_on_Hf": 0.59}, "Pr": {"effective_coordination_number": 4.26, "oxygen_bond_angstrom": 2.356, "share_of_its_oxygens_on_Si": 0.12, "share_of_its_oxygens_on_Hf": 0.62}}, "Si_O_Si_bridges": 45, "oxygens_on_one_Si": 6, "O_O_bonds": 0}, "structure_from_the_learned_potentials": {"cell_angstrom": [10.5, 10.5, 29.0], "elements": "O Si O Si O O O Si Si Si Si O O O O O O O Si O O O O O O O O Si Si O O O Si Si Si Si O O O O O Si O Si Si O O Si O O O Si Si Si O O Si O O O O O O O O O O Si Si O O Si O O O Hf Hf O O O O Hf Hf O O Hf O O O Hf Hf O Hf O O O O O O Hf Hf Hf O Hf Hf O O O O O O O O O Hf Hf Hf O O O O Hf Hf O O O Hf O O Hf O Hf Hf O Hf O O O O Hf O O O O Ge O O Ge Ge O O Pr O O O O O O Ge O O Ge O Pr O Ge O", "tags": "00011100100010000111001100100010110000110000111000011111110011111011111012211122112222122111112111222211121111111112222122222211112121212212222211111111111111111111111", "positions_angstrom": [[5.39, 8.342, 5.644], [2.246, 3.444, 5.728], [2.34, 6.485, 7.712], [2.248, 9.648, 12.588], [9.166, 5.222, 10.517], [7.387, 0.424, 9.947], [1.194, 2.421, 5.01], [0.856, 8.887, 6.226], [7.847, 4.534, 9.887], [4.861, 2.137, 6.342], [2.404, 6.354, 6.083], [0.125, 1.775, 7.335], [9.534, 9.39, 10.27], [1.341, 10.381, 5.789], [5.27, 7.155, 7.96], [6.27, 3.005, 6.354], [5.158, 4.375, 8.203], [3.304, 3.728, 9.922], [1.455, 1.398, 10.974], [4.518, 6.434, 11.387], [3.773, 2.955, 5.435], [7.704, 4.504, 8.238], [8.698, 10.182, 12.686], [3.355, 4.419, 12.566], [3.962, 6.274, 5.714], [1.108, 8.76, 7.824], [2.558, 7.806, 9.947], [6.443, 4.4, 7.207], [5.823, 9.786, 6.258], [7.312, 9.922, 5.669], [6.671, 1.406, 12.202], [1.628, 7.661, 5.488], [6.02, 6.029, 11.896], [6.855, 1.78, 10.645], [0.986, 2.712, 8.315], [5.941, 8.342, 8.815], [6.418, 5.698, 6.215], [5.719, 9.681, 7.886], [2.492, 0.245, 11.398], [0.682, 9.154, 12.374], [4.353, 1.982, 7.894], [0.433, 1.247, 5.832], [5.031, 0.62, 5.784], [8.786, 10.09, 6.221], [9.954, 9.986, 11.71], [5.065, 8.6, 10.154], [3.363, 8.51, 12.308], [1.553, 7.498, 8.725], [9.752, 8.802, 5.958], [9.444, 0.815, 5.37], [1.853, 4.984, 5.393], [2.504, 4.041, 11.306], [0.144, 5.234, 9.911], [3.86, 7.831, 10.918], [10.465, 1.001, 11.439], [1.728, 2.719, 11.841], [7.509, 0.597, 13.316], [5.447, 2.362, 10.134], [0.121, 3.906, 8.962], [8.699, 10.322, 7.837], [7.512, 8.329, 9.152], [6.686, 5.455, 10.535], [8.13, 1.764, 14.265], [0.257, 6.678, 9.203], [1.587, 1.696, 9.41], [2.088, 3.343, 7.327], [1.37, 5.145, 10.963], [8.299, 9.762, 9.286], [4.527, 3.124, 9.043], [7.891, 2.997, 10.408], [6.748, 7.323, 12.576], [5.295, 6.881, 6.358], [0.769, 9.498, 18.237], [7.803, 0.566, 23.986], [7.475, 9.316, 22.172], [4.888, 5.902, 19.954], [4.628, 2.327, 16.643], [8.552, 7.997, 19.491], [10.244, 0.571, 23.935], [4.946, 9.322, 21.976], [0.922, 7.826, 20.217], [2.133, 3.923, 18.759], [1.112, 4.066, 22.461], [2.552, 4.065, 23.988], [4.993, 7.57, 23.934], [8.948, 5.816, 23.561], [8.374, 1.376, 16.951], [7.803, 4.066, 23.99], [2.225, 2.316, 22.173], [10.058, 2.269, 19.805], [7.154, 0.353, 18.145], [3.33, 9.365, 18.183], [7.175, 4.292, 18.29], [3.471, 2.272, 18.434], [2.553, 0.565, 23.987], [6.096, 0.481, 20.094], [3.659, 4.208, 20.01], [3.511, 7.3, 19.558], [7.475, 2.317, 22.174], [3.697, 5.815, 23.562], [3.698, 9.314, 23.561], [6.362, 4.067, 22.462], [9.522, 3.719, 15.828], [10.268, 5.476, 16.671], [9.994, 9.291, 19.882], [2.225, 9.316, 22.173], [6.209, 6.158, 18.393], [8.407, 6.021, 17.468], [5.915, 7.607, 20.471], [0.924, 3.763, 20.328], [0.908, 2.261, 18.202], [6.204, 4.135, 20.209], [5.595, 0.586, 16.661], [3.594, 0.493, 20.12], [4.824, 2.257, 19.945], [1.112, 0.566, 22.462], [8.949, 2.316, 23.563], [10.244, 4.071, 23.931], [10.198, 2.323, 21.977], [8.834, 0.533, 19.453], [7.803, 7.566, 23.987], [1.113, 7.566, 22.459], [8.948, 9.316, 23.562], [2.552, 7.564, 23.985], [10.197, 9.325, 21.976], [10.196, 5.825, 21.976], [4.744, 9.196, 19.822], [5.858, 7.819, 15.363], [0.857, 0.586, 20.293], [1.86, 7.735, 18.394], [2.225, 5.815, 22.173], [2.201, 0.552, 18.626], [6.362, 7.566, 22.461], [10.336, 10.174, 15.449], [6.362, 0.565, 22.461], [6.154, 8.945, 18.31], [7.475, 5.815, 22.175], [10.244, 7.571, 23.932], [1.14, 5.634, 18.16], [3.698, 2.315, 23.563], [4.947, 2.322, 21.979], [4.993, 4.07, 23.934], [4.994, 0.568, 23.933], [4.946, 5.825, 21.978], [4.55, 4.335, 13.801], [4.422, 2.865, 14.712], [1.397, 4.98, 15.529], [9.507, 8.73, 15.882], [8.138, 2.638, 15.791], [6.015, 4.785, 12.963], [6.731, 3.596, 16.305], [4.205, 9.28, 15.819], [6.073, 2.414, 18.345], [8.22, 8.981, 17.099], [2.48, 10.237, 14.062], [6.566, 9.952, 13.991], [3.581, 4.392, 17.151], [8.837, 3.594, 18.959], [7.488, 7.553, 18.163], [2.86, 1.032, 16.458], [8.659, 7.939, 14.539], [6.966, 8.181, 14.115], [0.077, 7.456, 16.476], [1.101, 1.387, 15.135], [4.143, 5.735, 14.747], [2.965, 5.61, 16.01], [2.935, 7.24, 16.649]]}, "structure_after_r2SCAN": {"cell_angstrom": [10.5, 10.5, 29.0], "elements": "O Si O Si O O O Si Si Si Si O O O O O O O Si O O O O O O O O Si Si O O O Si Si Si Si O O O O O Si O Si Si O O Si O O O Si Si Si O O Si O O O O O O O O O O Si Si O O Si O O O Hf Hf O O O O Hf Hf O O Hf O O O Hf Hf O Hf O O O O O O Hf Hf Hf O Hf Hf O O O O O O O O O Hf Hf Hf O O O O Hf Hf O O O Hf O O Hf O Hf Hf O Hf O O O O Hf O O O O Ge O O Ge Ge O O Pr O O O O O O Ge O O Ge O Pr O Ge O", "tags": "00011100100010000111001100100010110000110000111000011111110011111011111012211122112222122111112111222211121111111112222122222211112121212212222211111111111111111111111", "positions_angstrom": [[5.39, 8.342, 5.644], [2.246, 3.444, 5.728], [2.34, 6.485, 7.712], [2.222, 9.574, 12.555], [9.153, 5.219, 10.504], [7.375, 0.37, 9.953], [1.194, 2.421, 5.01], [0.856, 8.887, 6.226], [7.847, 4.492, 9.894], [4.861, 2.137, 6.342], [2.404, 6.354, 6.083], [0.125, 1.775, 7.335], [9.574, 9.367, 10.184], [1.341, 10.381, 5.789], [5.27, 7.155, 7.96], [6.27, 3.005, 6.354], [5.158, 4.375, 8.203], [3.316, 3.679, 9.942], [1.45, 1.356, 10.98], [4.461, 6.352, 11.318], [3.773, 2.955, 5.435], [7.704, 4.504, 8.238], [8.704, 10.005, 12.618], [3.312, 4.366, 12.592], [3.962, 6.274, 5.714], [1.108, 8.76, 7.824], [2.563, 7.824, 9.934], [6.443, 4.4, 7.207], [5.823, 9.786, 6.258], [7.312, 9.922, 5.669], [6.773, 1.39, 12.215], [1.628, 7.661, 5.488], [5.937, 5.952, 11.917], [6.895, 1.748, 10.646], [0.986, 2.712, 8.315], [5.941, 8.342, 8.815], [6.418, 5.698, 6.215], [5.719, 9.681, 7.886], [2.497, 0.211, 11.402], [0.7, 9.003, 12.252], [4.353, 1.982, 7.894], [0.433, 1.247, 5.832], [5.031, 0.62, 5.784], [8.786, 10.09, 6.221], [9.974, 9.869, 11.656], [5.084, 8.57, 10.168], [3.379, 8.47, 12.302], [1.553, 7.498, 8.725], [9.752, 8.802, 5.958], [9.444, 0.815, 5.37], [1.853, 4.984, 5.393], [2.488, 4.008, 11.311], [0.139, 5.232, 9.914], [3.865, 7.794, 10.904], [10.489, 0.907, 11.513], [1.682, 2.693, 11.822], [7.58, 0.48, 13.284], [5.492, 2.35, 10.132], [0.121, 3.906, 8.962], [8.699, 10.322, 7.837], [7.517, 8.303, 9.12], [6.656, 5.322, 10.604], [8.335, 1.574, 14.247], [0.262, 6.673, 9.206], [1.546, 1.673, 9.416], [2.088, 3.343, 7.327], [1.368, 5.124, 10.96], [8.297, 9.736, 9.267], [4.552, 3.112, 9.055], [7.953, 2.938, 10.362], [6.628, 7.283, 12.551], [5.295, 6.881, 6.358], [0.255, 9.322, 18.236], [7.307, 0.366, 23.943], [6.978, 9.116, 22.13], [4.434, 5.714, 19.916], [3.985, 2.082, 16.58], [8.054, 7.797, 19.484], [9.747, 0.37, 23.892], [4.45, 9.122, 21.934], [0.442, 7.606, 20.157], [1.596, 3.684, 18.71], [0.616, 3.865, 22.419], [2.056, 3.864, 23.945], [4.497, 7.37, 23.892], [8.452, 5.616, 23.519], [7.846, 1.183, 16.906], [7.306, 3.865, 23.947], [1.729, 2.115, 22.131], [9.55, 2.046, 19.786], [6.716, 0.047, 18.044], [2.805, 9.165, 18.131], [6.762, 4.133, 18.139], [2.927, 2.048, 18.467], [2.057, 0.364, 23.945], [5.623, 0.385, 19.87], [3.169, 4.082, 19.856], [3.06, 7.122, 19.509], [6.979, 2.117, 22.132], [3.201, 5.615, 23.52], [3.202, 9.114, 23.519], [5.866, 3.867, 22.42], [9.598, 3.312, 15.86], [9.864, 5.336, 16.524], [9.499, 9.09, 19.866], [1.729, 9.116, 22.13], [5.781, 5.95, 18.348], [8.019, 5.914, 17.374], [5.442, 7.425, 20.425], [0.418, 3.569, 20.288], [0.393, 2.006, 18.216], [5.711, 3.902, 20.198], [5.057, 0.373, 16.742], [3.123, 0.253, 20.108], [4.388, 2.14, 19.854], [0.615, 0.366, 22.419], [8.452, 2.116, 23.52], [9.747, 3.871, 23.889], [9.701, 2.123, 21.935], [8.357, 0.309, 19.416], [7.307, 7.365, 23.944], [0.616, 7.366, 22.417], [8.452, 9.115, 23.519], [2.056, 7.364, 23.943], [9.7, 9.125, 21.933], [9.7, 5.624, 21.934], [4.232, 8.973, 19.754], [5.487, 7.816, 15.226], [0.364, 0.372, 20.294], [1.337, 7.546, 18.339], [1.729, 5.614, 22.13], [1.696, 0.339, 18.662], [5.866, 7.366, 22.419], [9.996, 9.974, 15.46], [5.866, 0.365, 22.418], [5.665, 8.677, 18.218], [6.979, 5.615, 22.133], [9.748, 7.371, 23.89], [0.648, 5.38, 18.032], [3.202, 2.115, 23.521], [4.451, 2.121, 21.936], [4.496, 3.87, 23.892], [4.497, 0.367, 23.891], [4.45, 5.624, 21.935], [4.454, 4.263, 13.884], [4.352, 2.754, 14.725], [0.912, 5.18, 15.249], [9.176, 8.577, 15.988], [8.048, 2.463, 15.78], [5.905, 4.78, 13.059], [6.862, 3.674, 16.141], [3.724, 9.072, 15.87], [5.384, 2.573, 18.071], [7.813, 8.838, 17.116], [2.29, 10.13, 14.052], [6.595, 9.904, 13.973], [2.815, 4.005, 16.886], [8.333, 3.355, 18.923], [7.039, 7.345, 18.13], [2.347, 0.872, 16.406], [8.38, 7.691, 14.672], [6.746, 8.114, 14.118], [-0.244, 7.353, 16.644], [0.597, 1.258, 15.034], [3.892, 5.579, 14.863], [2.498, 5.446, 15.892], [2.57, 7.003, 16.679]]}, "notes_on_the_results": {"known_limit": "Where our DFT code holds a lanthanide's 4f shell in the core, it uses pslibrary's PAW files with an added f projector. That projector was set by agreement with VASP, so a repeat in VASP isn't wholly independent. "}, "run_times": ["melt and quench of 2 cells with the learned potential PET-MAD, 64 runs (167 atoms): 2,354 to 7,652 s each on 4 vCPUs (AMD EPYC, Intel Xeon).", "r²SCAN relaxation in our DFT code, 128 runs (167 atoms): 115 to 1,089 s each on 16 vCPUs (AMD EPYC, Intel Xeon).", "HSE06 single point in our DFT code, 4 runs (167 atoms): 449 to 905 s each on 16 vCPUs (AMD EPYC, Intel Xeon)."]}